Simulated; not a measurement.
{"formula": "Hf5RhSb2", "space_group": "I4/mcm", "property": "Bader charges", "method": {"name": "r²SCAN, with Bader's analysis of the density", "program": "our DFT code", "known_error": "In our tests on over 100 crystals, our DFT code's and VASP's mean charges of an element differed by 0.01 e in the median, and by about 0.3 e at most, in perchlorates, where our DFT code's match a calculation with all the electrons."}, "notes": ["Sites are numbered by element in the order of the structure's list, and are given only where an element's atoms differ by 0.05 e or more.", "A Bader charge is not an oxidation state: in a salt it's usually smaller, and in an alloy it also counts how the atoms share the space.", "Our own script averages the atoms' charges, and gives any maximum of the density on a bond between two like atoms of a non-metal or metalloid to those atoms.", "Electrons between the atoms, as in an electride, count as an atom's unless the density has a maximum there.", "The values leave out spin–orbit coupling."], "caution": "The crystal's structure or ground state is in some doubt; see the notes after the results.", "values": {"mean_charges_e": {"Hf": 1.11, "Rh": -2.11, "Sb": -1.73}, "charges_of_unlike_sites_e": {"Hf1": 0.72, "Hf2": 1.21}, "mean_basin_volumes_Å3": {"Hf": 16.9, "Rh": 23.0, "Sb": 29.4}}, "structure": {"cell": {"a": 10.934, "c": 5.564}, "sites": [["Hf", "4b", 0, 0.5, 0.25], ["Hf", "16k", 0.0733, 0.2091, 0], ["Rh", "4a", 0, 0, 0.25], ["Sb", "8h", 0.164, 0.664, 0]], "relaxed_in": "r²SCAN", "starting_structure": "a calculated one, made by putting other elements into a structure from the Materials Project or the Crystallography Open Database and relaxing it with the learned potential PET-OMat"}, "ground_state": {"method": "r²SCAN", "program": "our DFT code", "energy_above_hull_meV_per_atom": 58, "magnetic_order": "ferromagnetic", "kind_of_order_is_decided_in_this_method": false}, "notes_on_the_results": {"notes": ["The remaining notes are on the crystal's structure and ground state.", "The magnetic order is undecided, since the lowest states are too close to rank with confidence. DFT often gives a metal weak moments that the real one lacks, so this one's may not be real."]}, "run_times": {"this_property": ["Our DFT code, r²SCAN single point with Bader charges (16 atoms, 320 k-points, spin-polarised): 2.1 min on 16 vCPUs (Intel Xeon)."]}}